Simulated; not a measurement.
{"material": "amorphous SiO₂/largely crystalline HfO₂ with an oxide layer of 50% Ba and 50% V", "family": "dipole layers between amorphous silica and largely crystalline hafnia", "design": {"dopant": "Ba", "codopant": "V", "share": 50}, "added_cations_1e14_per_cm2": {"Ba": 3.63, "V": 3.63}, "method": "Learned potentials made this structure. NEP89 quenched the two films, and PET-MAD relaxed them, and then, with every mass set to 25 u, melted the middle of the stack at 5000 K, held it at 3200 K for 4.5 ps, cooled it to 1400 K in 9 ps and then to 100 K, and relaxed it. r²SCAN at 500 eV (PAW, Γ point, dipole correction) then relaxed it for up to 12 steps, towards 0.12 eV/Å. Atoms tagged 0 stayed where the potentials put them, and those tagged 2 moved as one body. The undoped stacks' and crystalline oxides' values were calculated beforehand in the DFT code, with the same PAW files. A threshold shift is the vacuum step of a blank, which is the same stack with a layer of HfO₂, less this stack's.", "check_against_measurements": "This method missed its check: for six elements, differences between mean shifts were 0.32 V off, where 0.25 was allowed and predicting no change gives 0.44. That supports a large change's direction, and not its size. The other quantities are unchecked. No measured shift was compared for Ba. No measured shift was compared for V.", "limits": "There is no silicon channel, gate metal or fixed charge, and the layer was put at the interface by hand. The potentials have no explicit long-range electrostatics. PET-MAD's energies favour large dipoles more than r²SCAN's do, so it probably exaggerates differences between layers. The slab's free faces can set its gap. The melt's height is fixed by an assumed volume for each oxide, which the added thickness mostly repeats.", "note": "This is one small glass. Its step scatters from glass to glass by 0.6 to 1.2 V, depending on the layer, so only the mean of many is a prediction. A state's shares are as the DFT code divides it among the atoms, and another division would give other shares.", "zero_of_the_shifts": "The blank only adds HfO₂ to HfO₂, which should shift nothing, yet its vacuum step lies 0.26 ± 0.05 V from that of the stack with no layer, for an unknown cause. So the zero of these shifts is unsure by about that much, and those from the blank were mostly more negative than the measured ones.", "threshold_shift_of_all_cells_V": {"mean": -0.621, "standard_error": 0.083, "cells": 127, "mean_from_the_stack_with_no_layer": -0.362}, "r2SCAN": {"vacuum_step_hafnia_less_silica_eV": 0.526, "slab_gap_eV": 2.662, "highest_filled_state_shares": {"O": 0.95, "Si": 0.0, "Hf": 0.05, "V": 0.0, "Ba": 0.0}, "lowest_empty_state_shares": {"O": 0.26, "Si": 0.0, "Hf": 0.04, "V": 0.7, "Ba": 0.0}, "threshold_shift_V": -1.921, "largest_force_left_eV_per_angstrom": 0.103, "dopants": {"Ba": {"effective_coordination_number": 6.04, "oxygen_bond_angstrom": 2.765, "share_of_its_oxygens_on_Si": 0.3, "share_of_its_oxygens_on_Hf": 0.45}, "V": {"effective_coordination_number": 3.83, "oxygen_bond_angstrom": 1.719, "share_of_its_oxygens_on_Si": 0.06, "share_of_its_oxygens_on_Hf": 0.62}}, "Si_O_Si_bridges": 46, "oxygens_on_one_Si": 4, "O_O_bonds": 0}, "structure_from_the_learned_potentials": {"cell_angstrom": [10.5, 10.5, 30.0], "elements": "O O Si O Si O O O O O Si Si O O O O O O O Si O O Si O O O O O Si O O O O Si O Si O Si O O Si O O O Si O O O Si O Si Si Si Si Si O O O O O O O O O Si Si Si Si O Si O Si O O O Hf O O O O O O O Hf Hf O O O O O Hf Hf O O O O O O Hf Hf O O Hf O Hf O O Hf Hf O Hf Hf O O Hf O Hf O O Hf O O O O O O Hf O Hf O O Hf O O O Hf O Hf Hf O O Hf Hf O O O O O V O Ba O O O Ba O Ba O O Ba O V O V O V", "tags": "1110110010000111110001001100101010111010100110110100000000110000011111112122121211122221112122111121111112211221122212222121222211221112112221121111111111111111111111", "positions_angstrom": [[2.12, 3.442, 11.71], [10.248, 4.7, 9.605], [2.068, 0.605, 9.553], [2.556, 7.418, 8.762], [1.229, 2.139, 11.938], [8.183, 1.344, 13.568], [2.048, 0.667, 7.936], [3.734, 3.728, 6.002], [1.649, 9.553, 9.908], [0.396, 8.59, 7.718], [4.088, 7.032, 8.412], [5.14, 9.681, 6.883], [4.251, 5.845, 7.325], [2.11, 1.178, 12.91], [4.755, 10.226, 11.602], [8.04, 3.907, 12.571], [0.095, 7.434, 9.98], [0.904, 5.758, 11.716], [7.866, 5.01, 7.613], [4.957, 4.532, 6.686], [5.914, 10.472, 8.085], [8.175, 0.038, 9.412], [1.022, 4.642, 8.576], [4.654, 8.32, 7.622], [6.134, 1.594, 10.298], [6.486, 8.828, 10.267], [7.579, 8.41, 7.914], [7.849, 2.363, 8.352], [8.729, 2.416, 12.558], [9.134, 9.117, 5.841], [10.359, 2.536, 12.666], [1.551, 3.405, 7.664], [7.23, 4.229, 10.002], [1.189, 8.236, 9.066], [6.922, 9.247, 12.893], [10.216, 5.988, 10.638], [4.81, 7.804, 12.093], [7.139, 3.821, 8.432], [3.58, 5.578, 11.759], [9.204, 5.132, 5.47], [2.228, 4.942, 11.222], [6.347, 9.361, 5.808], [3.873, 10.435, 6.21], [2.262, 4.954, 9.582], [5.836, 9.052, 11.772], [7.524, 7.031, 5.727], [6.211, 5.66, 11.876], [0.982, 1.428, 10.471], [2.306, 0.413, 6.352], [3.511, 1.198, 9.975], [7.704, 5.474, 6.064], [7.001, 9.549, 8.908], [0.225, 5.644, 5.858], [2.143, 3.384, 6.122], [7.676, 8.526, 6.288], [5.615, 3.677, 7.903], [6.231, 4.824, 5.658], [2.024, 1.841, 5.618], [4.908, 6.595, 9.725], [8.632, 1.923, 10.99], [0.423, 7.21, 5.402], [0.58, 5.734, 7.451], [1.295, 9.807, 5.686], [1.266, 4.502, 5.293], [0.193, 8.676, 6.126], [4.888, 6.384, 11.332], [7.56, 4.935, 11.416], [7.675, 1.55, 9.771], [8.731, 6.078, 11.245], [4.738, 1.232, 11.046], [4.494, 2.172, 12.333], [3.541, 1.729, 13.639], [9.175, 6.855, 22.872], [2.977, 2.796, 17.791], [7.425, 9.607, 24.646], [5.678, 8.318, 24.266], [2.513, 7.658, 18.598], [2.18, 4.335, 22.683], [4.142, 8.23, 16.527], [3.929, 1.925, 24.705], [5.542, 2.445, 19.054], [7.612, 3.064, 20.178], [6.538, 0.14, 18.791], [9.182, 3.076, 24.27], [0.427, 0.491, 23.172], [5.683, 4.326, 22.686], [0.431, 1.925, 24.699], [4.021, 0.237, 20.947], [0.398, 5.542, 20.945], [1.778, 5.187, 18.739], [9.176, 8.319, 24.265], [0.555, 6.873, 18.758], [3.923, 9.609, 24.64], [7.427, 7.167, 24.693], [1.831, 0.234, 18.828], [0.184, 1.725, 16.984], [3.969, 5.451, 21.079], [10.327, 8.767, 19.207], [7.427, 5.736, 23.166], [9.2, 9.816, 20.579], [7.449, 0.423, 21.112], [2.494, 5.844, 14.3], [4.449, 6.696, 17.782], [0.442, 0.381, 21.129], [0.001, 10.425, 17.617], [3.924, 7.169, 24.692], [3.927, 4.364, 24.638], [2.219, 1.206, 20.497], [0.941, 3.323, 17.845], [0.423, 9.61, 24.637], [3.926, 5.738, 23.166], [6.947, 6.871, 19.456], [7.308, 5.491, 21.011], [7.431, 1.923, 24.707], [3.928, 0.491, 23.178], [0.429, 4.366, 24.634], [2.999, 9.426, 17.707], [5.681, 9.577, 22.688], [2.178, 6.857, 22.868], [5.682, 3.073, 24.273], [2.18, 1.605, 22.884], [7.591, 8.494, 20.456], [5.677, 6.851, 22.876], [9.674, 4.006, 18.508], [2.175, 9.581, 22.682], [9.18, 4.33, 22.683], [2.18, 3.077, 24.268], [5.68, 1.602, 22.891], [5.798, 9.741, 20.482], [1.5, 9.547, 16.497], [9.178, 1.606, 22.886], [7.429, 0.488, 23.179], [1.141, 2.852, 19.968], [8.466, 7.042, 15.162], [8.918, 6.295, 19.164], [2.176, 8.321, 24.262], [1.237, 4.315, 16.09], [5.466, 3.943, 20.541], [0.426, 5.74, 23.161], [7.432, 4.363, 24.641], [9.171, 9.58, 22.686], [9.082, 4.576, 20.345], [2.266, 4.501, 20.576], [0.428, 7.17, 24.688], [0.074, 6.97, 16.866], [9.114, 0.682, 19.075], [3.892, 5.278, 16.486], [4.116, 0.486, 14.433], [2.747, 4.616, 15.328], [4.365, 0.424, 17.46], [9.266, 9.613, 12.316], [3.222, 3.108, 14.454], [5.392, 2.664, 16.322], [0.096, 8.368, 14.199], [6.536, 0.21, 15.426], [7.714, 2.149, 17.473], [7.901, 4.839, 16.599], [6.481, 6.868, 17.49], [9.172, 9.464, 16.36], [2.789, 8.612, 14.22], [3.608, 2.937, 20.697], [7.468, 1.611, 18.982], [5.171, 8.098, 19.472], [9.745, 7.954, 15.62], [5.515, 5.259, 19.068], [4.534, 2.136, 17.616]]}, "structure_after_r2SCAN": {"cell_angstrom": [10.5, 10.5, 30.0], "elements": "O O Si O Si O O O O O Si Si O O O O O O O Si O O Si O O O O O Si O O O O Si O Si O Si O O Si O O O Si O O O Si O Si Si Si Si Si O O O O O O O O O Si Si Si Si O Si O Si O O O Hf O O O O O O O Hf Hf O O O O O Hf Hf O O O O O O Hf Hf O O Hf O Hf O O Hf Hf O Hf Hf O O Hf O Hf O O Hf O O O O O O Hf O Hf O O Hf O O O Hf O Hf Hf O O Hf Hf O O O O O V O Ba O O O Ba O Ba O O Ba O V O V O V", "tags": "1110110010000111110001001100101010111010100110110100000000110000011111112122121211122221112122111121111112211221122212222121222211221112112221121111111111111111111111", "positions_angstrom": [[2.185, 3.462, 11.626], [10.252, 4.684, 9.601], [2.128, 0.582, 9.555], [2.556, 7.418, 8.762], [1.336, 2.162, 11.962], [8.291, 1.267, 13.434], [2.048, 0.667, 7.936], [3.734, 3.728, 6.002], [1.668, 9.54, 9.906], [0.396, 8.59, 7.718], [4.088, 7.032, 8.412], [5.14, 9.681, 6.883], [4.251, 5.845, 7.325], [2.28, 1.307, 12.962], [4.816, 10.25, 11.685], [8.094, 3.864, 12.521], [0.102, 7.422, 9.969], [0.925, 5.744, 11.7], [7.866, 5.01, 7.613], [4.957, 4.532, 6.686], [5.914, 10.472, 8.085], [8.225, 0.013, 9.356], [1.022, 4.642, 8.576], [4.654, 8.32, 7.622], [6.228, 1.513, 10.285], [6.507, 8.851, 10.269], [7.579, 8.41, 7.914], [7.849, 2.363, 8.352], [8.828, 2.391, 12.488], [9.134, 9.117, 5.841], [10.446, 2.571, 12.639], [1.551, 3.405, 7.664], [7.221, 4.236, 9.993], [1.189, 8.236, 9.066], [6.987, 9.192, 12.896], [10.231, 5.975, 10.633], [4.855, 7.811, 12.045], [7.139, 3.821, 8.432], [3.632, 5.579, 11.661], [9.204, 5.132, 5.47], [2.26, 4.967, 11.186], [6.347, 9.361, 5.808], [3.873, 10.435, 6.21], [2.267, 4.992, 9.543], [5.892, 9.055, 11.787], [7.524, 7.031, 5.727], [6.249, 5.66, 11.883], [1.092, 1.399, 10.516], [2.306, 0.413, 6.352], [3.611, 1.098, 9.924], [7.704, 5.474, 6.064], [7.001, 9.549, 8.908], [0.225, 5.644, 5.858], [2.143, 3.384, 6.122], [7.676, 8.526, 6.288], [5.615, 3.677, 7.903], [6.231, 4.824, 5.658], [2.024, 1.841, 5.618], [4.964, 6.613, 9.693], [8.759, 1.944, 10.901], [0.423, 7.21, 5.402], [0.58, 5.734, 7.451], [1.295, 9.807, 5.686], [1.266, 4.502, 5.293], [0.193, 8.676, 6.126], [4.942, 6.388, 11.303], [7.583, 4.918, 11.41], [7.756, 1.523, 9.746], [8.748, 6.064, 11.234], [4.816, 1.219, 11.021], [4.593, 2.287, 12.188], [3.743, 1.946, 13.593], [9.596, 7.121, 22.56], [3.376, 3.17, 17.421], [7.846, 9.873, 24.333], [6.098, 8.584, 23.953], [2.946, 7.961, 18.316], [2.6, 4.601, 22.37], [4.59, 8.598, 16.278], [4.35, 2.191, 24.392], [5.96, 2.78, 18.714], [8.007, 3.345, 19.877], [6.925, 0.419, 18.483], [9.602, 3.342, 23.958], [0.847, 0.757, 22.859], [6.104, 4.592, 22.373], [0.852, 2.191, 24.386], [4.431, 0.516, 20.623], [0.81, 5.831, 20.635], [2.177, 5.482, 18.441], [9.596, 8.585, 23.952], [0.961, 7.16, 18.509], [4.343, 9.875, 24.327], [7.847, 7.433, 24.38], [2.207, 0.546, 18.533], [0.611, 2.005, 16.65], [4.398, 5.737, 20.74], [10.761, 9.059, 18.936], [7.848, 6.002, 22.853], [9.623, 10.106, 20.282], [7.86, 0.718, 20.79], [2.818, 6.153, 14.074], [4.85, 7.037, 17.541], [0.851, 0.682, 20.821], [0.399, 10.725, 17.322], [4.345, 7.435, 24.379], [4.348, 4.63, 24.325], [2.634, 1.494, 20.208], [1.298, 3.608, 17.564], [0.843, 9.876, 24.324], [4.346, 6.004, 22.853], [7.394, 7.176, 19.141], [7.71, 5.77, 20.69], [7.852, 2.189, 24.394], [4.348, 0.757, 22.865], [0.849, 4.632, 24.321], [3.386, 9.74, 17.449], [6.102, 9.843, 22.375], [2.598, 7.123, 22.555], [6.102, 3.339, 23.96], [2.6, 1.871, 22.571], [8.013, 8.796, 20.138], [6.097, 7.117, 22.563], [10.028, 4.262, 18.21], [2.595, 9.847, 22.369], [9.6, 4.596, 22.37], [2.601, 3.343, 23.956], [6.101, 1.868, 22.578], [6.209, 10.017, 20.195], [1.894, 9.823, 16.23], [9.598, 1.871, 22.574], [7.849, 0.754, 22.866], [1.568, 3.142, 19.647], [8.827, 7.246, 14.96], [9.356, 6.585, 18.873], [2.597, 8.587, 23.949], [1.567, 4.678, 15.851], [5.893, 4.251, 20.226], [0.847, 6.006, 22.848], [7.852, 4.629, 24.328], [9.592, 9.846, 22.373], [9.492, 4.856, 20.046], [2.691, 4.784, 20.268], [0.848, 7.436, 24.375], [0.534, 7.266, 16.597], [9.524, 0.964, 18.772], [4.276, 5.63, 16.216], [4.373, 0.749, 14.4], [3.085, 4.947, 15.123], [4.731, 0.771, 17.237], [9.326, 9.583, 12.245], [3.485, 3.393, 14.278], [5.822, 2.962, 16.005], [0.421, 8.587, 13.954], [6.761, 0.129, 15.47], [8.119, 2.377, 17.176], [7.977, 4.978, 16.336], [6.883, 7.24, 17.196], [9.542, 9.683, 16.142], [3.05, 8.919, 14.023], [4.037, 3.223, 20.368], [7.878, 1.881, 18.698], [5.583, 8.375, 19.209], [10.105, 8.171, 15.405], [5.97, 5.548, 18.713], [4.928, 2.482, 17.302]]}, "run_times": ["melt and quench of 2 cells with the learned potential PET-MAD, 64 runs (166 atoms): 2,913 to 5,235 s each on 4 vCPUs (AMD EPYC, Intel Xeon).", "r²SCAN relaxation, 128 runs (166 atoms): 122 to 1,188 s each on 16 vCPUs (AMD EPYC, Intel Xeon).", "HSE06 single point, 4 runs (166 atoms): 581 to 1,053 s each on 16 vCPUs (AMD EPYC)."]}